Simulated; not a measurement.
{"formula": "Zr5Rh6Zn", "space_group": "Immm", "property": "plasma frequency and Fermi velocity", "method": {"name": "r²SCAN", "program": "The DFT code and BoltzTraP2 26.3.1", "known_error": "In our tests on 28 metals, its plasma frequencies missed the measured ones by 13% in the median and were mostly too high, most of all in the magnets Fe and FeSn, at 1.7 and 2.6 times the measured."}, "notes": ["BoltzTraP2 interpolated the bands from 9786 irreducible k-points. The sums over the Fermi surface are at 300 K, without spin–orbit coupling. The plasma frequency is Drude's, unscreened. All electrons are taken to have one mean free path λ, which isn't calculated. Correlations that make electrons heavier are left out."], "structure": {"cell": {"a": 4.646, "b": 6.274, "c": 13.981}, "sites": [["Zr", "2a", 0, 0, 0], ["Zr", "4i", 0, 0, 0.3437], ["Zr", "4j", 0.5, 0, 0.1694], ["Rh", "4h", 0, 0.2574, 0.5], ["Rh", "8l", 0, 0.2477, 0.1662], ["Zn", "2d", 0.5, 0, 0.5]], "relaxed_in": "r²SCAN", "starting_structure": "a calculated one from the Alexandria database"}, "values": {"plasma_frequency_eV": 3.74, "rms_fermi_velocity_1e5_m_per_s": 3.55, "resistivity_times_mean_free_path_1e-16_ohm_m2": 13.5, "lowest_plasma_frequency_eV": 2.87, "highest_plasma_frequency_eV": 4.4, "resistivity_times_mean_free_path_along_best_axis_1e-16_ohm_m2": 10.4, "resistivity_times_mean_free_path_along_worst_axis_1e-16_ohm_m2": 19.9}, "ground_state": {"method": "r²SCAN", "program": "dft", "energy_above_hull_meV_per_atom": 76, "magnetic_order": "none"}, "notes_on_the_results": {"notes": ["The plasma frequency is 4.40 eV along a, 3.79 along c and 2.87 along b, with a root mean square of 3.74. On their own k-mesh, these sums have 0.72 states per eV and atom at the Fermi level.", "The resistivity times λ is 10.4 × 10⁻¹⁶ Ω m² along a, 13.2 along c and 19.9 along b, with a harmonic mean of 13.5."]}, "run_times": {"this_property": ["r²SCAN single point with band energies, 25 runs (12 atoms, 240 k-points): from 13 s (bands at 77 k-points) to 62 s (bands at 320 k-points) on 16 vCPUs, summing to 12 min.", "BoltzTraP2, band interpolation and Boltzmann transport, 4 runs (12 atoms): from 3 s (9 bands, 77 irreducible k-points) to 9 s (10 bands, 1,178 irreducible k-points) on 4 vCPUs (AMD EPYC), summing to 21 s.", "BoltzTraP2, band interpolation and Boltzmann transport, 2 runs (12 atoms, 10 bands): 49 s (3,306 irreducible k-points) and 4.8 min (9,786 irreducible k-points) on 32 vCPUs (Intel Xeon).", "Together these used 6.1 vCPU-hours."]}}